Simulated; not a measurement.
{"formula": "Mg2PSe", "space_group": "R3m", "property": "orbital make-up of the electronic states", "method": {"name": "r²SCAN, with Löwdin's projections of the states", "program": "our DFT code", "known_error": "In our tests on 61 crystals, our DFT code and VASP agreed within 0.05 eV on a centre and 1 point on a share nine times in ten, but another choice of orbitals often changes a share by 10 to 60% of itself, and typically moves a centre by 0.1 eV, or by 0.3 for an early metal's d and 0.7 for a metal's p."}, "notes": ["Our DFT code projects the states on free atoms' orbitals, made orthogonal by Löwdin's method, and our own script averages over energy, so counts and shares are approximate.", "A shell's centre is the mean energy of the middle 80% of its filled states, over all its element's atoms, and its marks are the means around their 10% and 90% points. Its count includes its share of the bonds, so a formally empty shell has one too.", "Energies are from the valence-band top, and states are counted down to −17 eV. A shell may have gaps between its marks, so its centre is a mean and needn't be a level. Weight in a distant band can pull a mark far out, and the centre too.", "The shares of the highest filled and the lowest empty state are means over any states that are degenerate with them. Those within 0.3 eV can differ, since a flatter band nearby can outweigh that state.", "These states are calculated without spin–orbit coupling, which would split Se 4p."], "caution": "Some of these results are doubtful; see the notes after them.", "values": {"filled_shells": {"P 3p": {"electrons_per_atom": 4.6, "centre_eV": -3.38, "lower_mark_eV": -6.3, "upper_mark_eV": -0.9}, "Se 4p": {"electrons_per_atom": 5.4, "centre_eV": -3.27, "lower_mark_eV": -5.2, "upper_mark_eV": -1.9}}, "shares_within_0.3_eV_of_the_valence_band_top_percent": {"P 3p": 93, "Se 4p": 3, "the rest": 4}, "shares_within_0.3_eV_of_the_conduction_band_bottom_percent": {"P 3p": 41, "Se 4p": 6, "the rest": 54}, "shares_of_the_highest_filled_state_percent": {"P 3p": 95, "Se 4p": 2, "the rest": 3}, "shares_of_the_lowest_empty_state_percent": {"P 3p": 38, "the rest": 62}}, "structure": {"cell": {"a": 3.98, "c": 34.365}, "sites": [["Mg", "3a", 0, 0, 0], ["Mg", "3a", 0, 0, 0.0933], ["Mg", "3a", 0, 0, 0.2423], ["Mg", "3a", 0, 0, 0.501], ["P", "3a", 0, 0, 0.8], ["P", "3a", 0, 0, 0.8686], ["Se", "3a", 0, 0, 0.3796], ["Se", "3a", 0, 0, 0.6218]], "relaxed_in": "r²SCAN", "starting_structure": "a calculated one from the Alexandria database"}, "ground_state": {"method": "r²SCAN", "program": "our DFT code", "energy_above_hull_meV_per_atom": 93, "magnetic_order": "none"}, "notes_on_the_results": {"notes": ["The rest of the states lies in shells that aren't named, such as most elements' outer s, or in no orbital, as between the atoms. At the conduction-band bottom it is so large that the named shells are a poor description. Most metals' empty p shells aren't projected on, so their neighbours' counts and shares take in part of that weight.", "The remaining notes are on the crystal's structure and ground state.", "At its size, the gap in r²SCAN is typically 20 to 40% too narrow, by our tests, and can be under half the real one."]}, "run_times": {"this_property": ["Our DFT code, r²SCAN single point with density of states (8 atoms, 9×9×9 k-mesh, 16×16×16 k-mesh for the density of states): 40 s on 16 vCPUs (AMD EPYC)."]}}